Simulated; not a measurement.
{"formula": "CaSn2Sb2", "space_group": "R-3m", "property": "plasma frequency and Fermi velocity", "method": {"name": "r²SCAN+rVV10", "program": "The DFT code and BoltzTraP2 26.3.1", "known_error": "In our tests on 28 metals, its plasma frequencies missed the measured ones by 13% in the median and were mostly too high, most of all in the magnets Fe and FeSn, at 1.7 and 2.6 times the measured."}, "notes": ["BoltzTraP2 interpolated the bands from 438 irreducible k-points. The sums over the Fermi surface are at 300 K, without spin–orbit coupling. The plasma frequency is Drude's, unscreened. All electrons are taken to have one mean free path λ, which isn't calculated. Correlations that make electrons heavier are left out."], "caution": "Some of these results are doubtful; see the notes after them.", "values": {"plasma_frequency_eV": 1.1, "rms_fermi_velocity_1e5_m_per_s": 4.69, "resistivity_times_mean_free_path_1e-16_ohm_m2": 204, "lowest_plasma_frequency_eV": 0.82, "highest_plasma_frequency_eV": 1.21, "resistivity_times_mean_free_path_along_best_axis_1e-16_ohm_m2": 179, "resistivity_times_mean_free_path_along_worst_axis_1e-16_ohm_m2": 288}, "structure": {"cell": {"a": 4.416, "c": 26.991}, "sites": [["Ca", "3a", 0, 0, 0], ["Sn", "6c", 0, 0, 0.2059], ["Sb", "6c", 0, 0, 0.4056]], "relaxed_in": "r²SCAN+rVV10", "starting_structure": "a calculated one from the Alexandria database"}, "ground_state": {"method": "r²SCAN+rVV10", "program": "dft", "energy_above_hull_meV_per_atom": 0, "magnetic_order": "none"}, "notes_on_the_results": {"notes": ["The plasma frequency is 1.21 eV in the ab plane and 0.82 along c, with a root mean square of 1.10. On their own k-mesh, these sums have 0.064 states per eV and atom at the Fermi level.", "The resistivity times λ is 179 × 10⁻¹⁶ Ω m² in the ab plane and 288 along c, with a harmonic mean of 204.", "In this method it has few carriers, whose number rests on a slight overlap of the bands, so these figures are only rough."]}, "run_times": {"this_property": ["r²SCAN+rVV10 single point with band energies, 2 runs (5 atoms, 392 k-points): 18 s (bands at 66 k-points) and 25 s (bands at 144 k-points) on 4 vCPUs (AMD EPYC).", "r²SCAN+rVV10 single point with band energies, 3 runs (5 atoms, 392 k-points): from 8 s to 10 s (both of those: bands at 320 k-points) on 16 vCPUs (AMD EPYC), summing to 27 s.", "BoltzTraP2, band interpolation and Boltzmann transport, 3 runs (5 atoms, 4 bands): from 3 s (144 irreducible k-points) to 6 s (438 irreducible k-points) on 4 vCPUs (AMD EPYC), summing to 13 s.", "Together these used 11 vCPU-minutes."]}}